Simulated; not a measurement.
{"formula": "Li8Nb2O9", "space_group": "P-1", "property": "band gap", "method": {"name": "HSE06, without phonons or spin–orbit coupling, but for the values that name the coupling", "program": "dft"}, "notes": ["Coordinates of k are in the reciprocal axes of the conventional cell."], "structure": {"cell": {"a": 5.845, "b": 8.763, "c": 15.144, "alpha": 87.15, "beta": 79.16, "gamma": 70.65}, "sites": [["Li", "2i", 0.0216, 0.1257, 0.0429], ["Li", "2i", 0.0672, 0.6216, 0.462], ["Li", "2i", 0.0913, 0.8776, 0.7368], ["Li", "2i", 0.0957, 0.4083, 0.1429], ["Li", "2i", 0.1705, 0.6239, 0.2383], ["Li", "2i", 0.1751, 0.8702, 0.5372], ["Li", "2i", 0.2056, 0.3732, 0.9605], ["Li", "2i", 0.2445, 0.909, 0.3459], ["Li", "2i", 0.2856, 0.6274, 0.0498], ["Li", "2i", 0.2897, 0.3758, 0.7625], ["Li", "2i", 0.3297, 0.1289, 0.4456], ["Li", "2i", 0.3684, 0.8394, 0.1599], ["Li", "2i", 0.416, 0.3789, 0.5235], ["Li", "2i", 0.4395, 0.8771, 0.9781], ["Li", "2i", 0.4496, 0.1246, 0.261], ["Li", "2i", 0.4741, 0.6589, 0.6483], ["Nb", "2i", 0.0065, 0.3735, 0.3498], ["Nb", "2i", 0.1413, 0.1245, 0.8565], ["Nb", "2i", 0.2426, 0.1274, 0.6385], ["Nb", "2i", 0.3924, 0.6237, 0.8553], ["O", "2i", 0.0229, 0.3555, 0.8567], ["O", "2i", 0.0367, 0.1369, 0.5546], ["O", "2i", 0.0422, 0.8739, 0.2523], ["O", "2i", 0.1005, 0.6342, 0.9404], ["O", "2i", 0.1034, 0.3764, 0.6574], ["O", "2i", 0.1302, 0.1431, 0.3436], ["O", "2i", 0.1462, 0.8877, 0.0629], ["O", "2i", 0.193, 0.6235, 0.7494], ["O", "2i", 0.2053, 0.3842, 0.4365], ["O", "2i", 0.2638, 0.8731, 0.8429], ["O", "2i", 0.2775, 0.6142, 0.5593], ["O", "2i", 0.3094, 0.3725, 0.2471], ["O", "2i", 0.3401, 0.113, 0.9437], ["O", "2i", 0.359, 0.8961, 0.643], ["O", "2i", 0.4217, 0.364, 0.0563], ["O", "2i", 0.4238, 0.1251, 0.7506], ["O", "2i", 0.4747, 0.8575, 0.441], ["O", "2i", 0.4882, 0.6059, 0.1558]], "relaxed_in": "r²SCAN", "starting_structure": "a calculated one from the Materials Project"}, "values": {"band_gap_eV": 4.94, "gap_type": "indirect, but nearly direct", "valence_top_at": "zone-boundary point k = (0, 0.5, −0.5)", "conduction_bottom_at": "Γ", "least_direct_gap_eV": 4.96, "least_direct_gap_at": "Γ", "band_gap_with_spin_orbit_eV": 4.93}, "ground_state": {"method": "r²SCAN", "program": "dft", "energy_above_hull_meV_per_atom": 0, "band_gap_eV": 3.88, "magnetic_order": "none"}, "notes_on_the_results": {"notes": ["The gap with spin–orbit coupling is HSE06's, less the 0.01 eV that the coupling takes from the gap in r²SCAN on this structure."], "on_the_method": {"known_error": "In our tests on 35 oxides of early transition metals to which it gave over 4 eV, HSE06's gap was always wider than the measured one, mostly an edge of absorption, by 1.0 eV on average."}}, "run_times": {"this_property": ["HSE06 single point with band energies (76 atoms, 12 k-points, bands at 7 k-points): 1.7 min on 32 vCPUs (AMD EPYC).", "r²SCAN+SOC single point with band energies (76 atoms, 16 k-points, with a search for the band edges over many further k-points): 73 s on 16 vCPUs (AMD EPYC).", "Together these used 75 vCPU-minutes.", "Of these, the runs added for a study of the band edges with spin–orbit coupling (methods run: r²SCAN+SOC) used 19 vCPU-minutes.", "A calculation may also rest on runs that weren't added for it."]}}